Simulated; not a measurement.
{"formula": "La6Ni2Ir", "space_group": "P2_1/c", "property": "Bader charges", "method": {"name": "r²SCAN, with Bader's analysis of the density", "program": "our DFT code", "known_error": "In our tests on over 100 crystals, our DFT code's and VASP's mean charges of an element differed by 0.01 e in the median, and by about 0.3 e at most, in perchlorates, where our DFT code's match a calculation with all the electrons."}, "notes": ["Sites are numbered by element in the order of the structure's list, and are given only where an element's atoms differ by 0.05 e or more.", "A Bader charge is not an oxidation state: in a salt it's usually smaller, and in an alloy it also counts how the atoms share the space.", "Our own script averages the atoms' charges, and gives any maximum of the density on a bond between two like atoms of a non-metal or metalloid to those atoms.", "Electrons between the atoms, as in an electride, count as an atom's unless the density has a maximum there.", "The values leave out spin–orbit coupling."], "values": {"mean_charges_e": {"La": 0.88, "Ni": -1.63, "Ir": -1.98}, "charges_of_unlike_sites_e": {"La1": 0.89, "La2": 0.81, "La3": 0.93}, "mean_basin_volumes_Å3": {"La": 30.5, "Ni": 28.4, "Ir": 32.0}}, "structure": {"cell": {"a": 6.896, "b": 7.326, "c": 12.421, "beta": 120}, "sites": [["La", "4e", 0.0798, 0.071, 0.2471], ["La", "4e", 0.2728, 0.6783, 0.0908], ["La", "4e", 0.4017, 0.1812, 0.0727], ["Ni", "4e", 0.3293, 0.1058, 0.7839], ["Ir", "2a", 0, 0, 0]], "relaxed_in": "r²SCAN", "starting_structure": "a calculated one from the Alexandria database"}, "ground_state": {"method": "r²SCAN", "program": "our DFT code", "energy_above_hull_meV_per_atom": 50, "magnetic_order": "none"}, "run_times": {"this_property": ["Our DFT code, r²SCAN single point with Bader charges (18 atoms, 168 k-points): 45 s on 16 vCPUs (Intel Xeon)."]}}